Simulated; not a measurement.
{"formula": "Cr3Ga", "space_group": "Pm-3n", "property": "relaxed structure and ground state", "method": {"name": "PBE0", "program": "dft", "in_general": "The crystal is relaxed with density functional theory in a plane-wave PAW code, using PBE0, a hybrid functional with a quarter of exact exchange, with spin. DFT starts from a learned potential's guess (PET-MAD or PET-OMat) where that lies near the starting structure, and from the starting structure too where the guess goes far. A few collinear magnetic orders are tried wherever a moment survives, and the relaxation keeps the starting symmetry unless such an order lowers it. All this is at 0 K, for perfectly ordered crystals, without zero-point energy, spin–orbit coupling, a Hubbard U or long-range dispersion forces. Here r²SCAN relaxes each crystal first and searches its magnetic orders. PBE0 then relaxes it again on a coarser k-mesh, and its energy is corrected to the usual mesh by the change that r²SCAN shows between the two. In HSE06, where we tested it, that leaves an error of about 2 meV per atom in an insulator, and up to 20 in a metal. Where both functionals give a crystal no moments and a gap of over 0.15 eV, and r²SCAN shows that the coarser mesh displaces its structure, that is corrected in the same way.", "caveats": ["In a magnetic alloy or element, PBE0 has several states of the d orbitals, and one of lower symmetry may lie below this one. In our tests in HSE06 one did in four of eight such metals, by 0.04 to 0.21 eV per atom."]}, "notes": ["In a magnetic alloy or element, PBE0 has several states of the d orbitals, and one of lower symmetry may lie below this one. In our tests in HSE06 one did in four of eight such metals, by 0.04 to 0.21 eV per atom.", "PBE0 began from r²SCAN's result, and ran on a coarser k-mesh. Its energy is corrected to the usual mesh by the change that r²SCAN shows between the two, which in a metal leaves it uncertain by 5 to 20 meV per atom."], "caution": "Some of these results are doubtful; see the notes after them.", "structure": {"cell": {"a": 4.984}, "sites": [["Cr", "6c", 0.25, 0, 0.5], ["Ga", "2a", 0, 0, 0]], "relaxed_in": "PBE0", "starting_structure": "a measured one from the Crystallography Open Database", "before_relaxation": {"space_group": "Pm-3n", "cell": {"a": 4.652}, "sites": [["Cr", "6c", 0.25, 0, 0.5], ["Ga", "2a", 0, 0, 0]]}}, "values": {"volume_Å3_per_atom": 15.47, "density_g_per_cm3": 6.06, "formation_energy_eV_per_atom": -0.076, "band_gap_eV": 0.0, "magnetic_order": "antiferromagnetic", "net_spin_moment_μB_per_formula_unit": 0.0, "largest_atomic_spin_moment_μB": 3.46}, "measured": ["Measured at an unlisted temperature: a = 4.652 Å (Girgis, Journal of the Less-Common Metals 65, 1, 1979; COD 1524415). The relaxed volume is 23.0% larger."], "notes_on_the_results": {"notes": ["Relaxed Cr₃Ga: space group Pm-3n, 8 atoms in the primitive cell, 15.47 Å³ per atom, 6.06 g/cm³", "Neighbours: Cr has 10 Cr (2 at 2.49 and 8 at 3.05 Å) and 4 Ga at 2.79 Å. Ga has 12 Cr at 2.79 Å [icosahedron].", "Formation energy: −0.076 eV per atom, from antiferromagnetic bcc Cr (space group Im-3m) and α-Ga (space group Cmce).", "Magnetism: antiferromagnetic, with no net moment. Spins are opposed in all of the Cr–Cr pairs at 2.49 Å and in half at 3.05 Å. The spins form alternating (111) layers, 1.4 Å apart. The moments within atomic spheres, whose radii are about 0.4 of each atom's shortest bond and so grow with it, are Cr ±3.46 μB. This order is the lowest that a search in r²SCAN found from 23 collinear starts. In r²SCAN itself, the best order with opposed spins lies 204 meV per Cr below parallel spins.", "This order shifts atoms by up to 0.08 Å, which is averaged out in the structure above.", "r²SCAN had relaxed the crystal to 14.34 Å³ per atom.", "Band gap (PBE0): none, so it is a metal."]}, "run_times": {"this_calculation": ["r²SCAN single point, 26 runs: from 3 s (8 atoms, 432 k-points, light settings) to 54 s (8 atoms, 686 k-points, spin-polarised) on 4 vCPUs, summing to 7.7 min.", "r²SCAN single point, 9 runs (16 atoms, spin-polarised): from 7 s (5×5×5 k-mesh, light settings) to 18 s (384 k-points) on 16 vCPUs, summing to 94 s.", "r²SCAN relaxation (8 atoms, 500 k-points, 5 steps): 5 s on 4 vCPUs (AMD EPYC).", "r²SCAN relaxation, 6 runs (spin-polarised): from 12 s (8 atoms, 500 k-points, 2 steps) to 32 s (16 atoms, 6×6×6 k-mesh, 9 steps) on 16 vCPUs, summing to 2.2 min.", "PBE0 single point, 2 runs (8 atoms, 128 k-points, spin-polarised): 2.9 to 3.1 min each on 16 vCPUs (Intel Xeon).", "PBE0 relaxation (8 atoms, 128 k-points, spin-polarised, 8 steps): 21 min on 16 vCPUs (Intel Xeon).", "Together these used 8.7 vCPU-hours."]}}